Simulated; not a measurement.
{"formula": "Ba2SiO4", "space_group": "Pnma", "property": "point defect", "of": {"defect": "As on Si's site"}, "method": {"name": "r²SCAN supercell at one k-point, searched from several starting structures in PBEsol, corrected for its size, and set against HSE06's band edges, with the energies of the states that are stable or nearly so from a larger supercell of 112 atoms", "program": "VASP 6.6.1, with our DFT code for the band edges and the permittivity, and pydefect 0.10.1 for the correction", "known_error": "Twenty donors' levels were 0.15 eV from measured ones on average, but the seven deeper than 0.1 eV were 0.4 off and the worst 1.4; formation energies were 0.5 eV off for Schottky and Frenkel pairs, nearly all in halides, and a like calculation of neutral oxygen vacancies was 0.8 eV off; those tests had no larger supercell."}, "notes": ["Charges from +1 to −3 were calculated, in a supercell of 56 atoms whose images lie 9.5 Å apart. There, at one mean-value k-point, away from Γ, VASP relaxed 24 defect structures with PBEsol, and then, with r²SCAN, the best at each charge that the defect held. A relaxation stops, often at its first step in the second functional, once it is predicted to gain under 4 meV more in the first or 8 meV in the second, and that gain is counted. One that runs out of steps may have up to 50 meV left. The size correction (after Kumagai and Oba) uses a static permittivity of 12.5 to 18.2 by axis.", "The remaining notes are on the crystal's structure and ground state.", "The gap in r²SCAN is typically 20 to 30% too narrow, by our tests."], "caution": "Some of these results are doubtful; see the notes after them.", "structure": {"cell": {"a": 7.521, "b": 5.802, "c": 10.257}, "sites": [["Ba", "4c", 0.0086, 0.25, 0.1943], ["Ba", "4c", 0.3389, 0.25, 0.9155], ["Si", "4c", 0.272, 0.25, 0.5794], ["O", "4c", 0.1941, 0.25, 0.4291], ["O", "4c", 0.4885, 0.25, 0.584], ["O", "8d", 0.1929, 0.0189, 0.6498]], "relaxed_in": "r²SCAN", "starting_structure": "a calculated one from the Materials Project"}, "values": {"host_band_gap_eV": 6.42, "stable_charges": [1, -1, -3], "transition_levels": [{"charges": "+1/-1", "above_valence_band_eV": 4.08, "below_conduction_band_eV": 2.34}, {"charges": "-1/-3", "above_valence_band_eV": 5.4, "below_conduction_band_eV": 1.02}], "formation_energy_with_fermi_level_at_valence_band_top_eV": {"+1": -3.03, "0": 1.4, "-1": 5.13, "-2": 10.87, "-3": 15.93}, "formation_energy_with_fermi_level_in_mid_gap_eV": 0.18, "growth_for_these_energies": {"favours_the_defect": "most", "chemical_potentials_from_elements_at_0_K_eV": {"As": -0.78, "Si": -5.89}, "in_equilibrium_with": ["solid Ba₃SiO₅ from the Materials Project", "solid Ba₃As₂O₆ (structure by analogy)", "solid Ba₃(AsO₄)₂ from the Materials Project"]}, "capture_of_a_carrier": {"charge_before": -1, "captures": "hole", "zero_phonon_line_eV": 3.73, "relaxation_energy_eV": 1.47, "mean_phonon_energy_meV": 47, "huang_rhys_factor": 31.3, "classical_barrier_to_nonradiative_capture_eV": 0.87, "emission_peak_if_radiative_eV": 2.26, "emission_width_at_300_K_eV": 0.73}}, "ground_state": {"method": "r²SCAN", "program": "our DFT code", "energy_above_hull_meV_per_atom": 0, "magnetic_order": "none"}, "notes_on_the_results": {"notes": ["Aligned by the mean electrostatic potential, HSE06's valence-band top lies 0.78 eV below r²SCAN's, and its conduction-band bottom 0.29 eV above r²SCAN's, whose gap is 5.35 eV with the supercell's settings. Unless it is said below, a deep level stays put while those edges move, so its depth changes by that edge's shift.", "With r²SCAN, VASP also relaxed the states that are stable or nearly so in a larger supercell, of 112 atoms whose images lie 12.7 Å apart, and corrected them likewise. That changed their energies by −0.03 eV at +1, +0.03 eV at 0, +0.08 eV at −1, −0.08 eV at −2 and −0.26 eV at −3. The results include those changes, while the structures, the relaxation that follows a capture and any other state's energy are the first cell's. Counting from the valence-band top, the first cell alone gave (+1/−1) at 4.02 eV; (−1/−3) at 5.57 eV. A still larger cell might move (−1/−3) by up to as much again, either way.", "The level (+1/−1) takes more than one electron at once (negative U), and there the charge 0 lies 0.35 eV higher. The level (−1/−3) takes more than one electron at once (negative U), and there the charge −2 lies 0.34 eV higher.", "At a charge of +1, it has 4 O at 1.69 Å, where Si had 4 O at 1.64 Å. At a charge of −1, it has 3 O at 1.79 to 1.83 Å, where Si had 4 O at 1.64 Å (of which 1 O is now 2.20 Å away), and lies 0.3 Å off the site, and one O atom has moved 1.0 Å off its site. At a charge of −3, it has 3 O at 1.89 to 2.13 Å, where Si had 4 O at 1.64 Å (of which 1 O is now 2.83 Å away), and lies 0.9 Å off the site, and one O atom has moved 1.2 Å off its site.", "At a charge of −1 the defect can capture a hole from the valence-band top, which frees 3.73 eV. The atoms then move, by 3.8 amu^½ Å in mass-weighted distance, and give 1.47 eV to phonons, so the emission peaks at 2.26 eV. Of that relaxation, 0.45 eV is the correction for the cell's size, mostly for the ions' polarisation beyond it. The motion and its forces are only those within the cell. By the forces that set off that motion, the phonons' mean energy is 47 meV, and so the Huang–Rhys factor is 31. That makes the band 0.62 eV wide at half its height in the cold, and 0.73 eV at 300 K. The two states' parabolas cross 0.87 eV up, which is the classical barrier to capture without light. Any error in HSE06's gap passes into these energies. This capture is at the level (0/−1), 3.73 eV above the valence-band top and 2.69 eV below the conduction-band bottom. That isn't among the levels above, since the state at a charge of 0 misses being stable by 0.35 eV where it comes nearest. In that state, with one unpaired electron and 86% of the atoms' spin on two O and one As, it has 4 O at 1.75 to 1.88 Å, where Si had 4 O at 1.64 Å, and one O atom has moved 0.8 Å off its site. Stiff modes rule the phonons' mean energy, so the Huang–Rhys factor is a lower bound. The hole is taken from its band's edge, though by this method it first traps itself in this crystal, by 0.72 eV, which would lower the zero-phonon line by as much. In our tests in GaN, this method's emission peaks were 0.15 to 0.9 eV too low.", "O₂ is taken as no richer than at 1000 K and 1 bar, and all else is at 0 K. With the Fermi level less than 3.03 eV above the valence-band top, or less than 1.29 eV below the conduction-band bottom, its energy is below zero, so it would form until it had pushed the Fermi level back.", "Only the nearest neighbours are listed, so longer bonds may be left out. HSE06 often makes so wide a gap too narrow, by a few tenths of an eV or, in the widest, by over 2 eV, so levels may lie further from one edge or both than is given, and one just inside the true gap may be missed. The edges' error also passes into the formation energies of charged states, and of those with a shallow or localised carrier."]}, "run_times": {"this_property": ["Our DFT code, r²SCAN single point (28 atoms, 24 k-points): 45 s on 4 vCPUs (AMD EPYC 7571).", "Our DFT code, HSE06 single point with band energies (28 atoms, 18 k-points, bands at 7 k-points): 2.0 min on 16 vCPUs (AMD EPYC 9R45).", "Our DFT code, r²SCAN single point with band energies (28 atoms, 54 k-points, bands at 4 k-points): 20 s on 4 vCPUs (Intel Xeon 6975P-C).", "Our DFT code, r²SCAN DFPT Γ-point phonons, permittivity and Born charges with their ground state (28 atoms, 24 k-points, further k-points of its own for the field's response): 4.1 min on 4 vCPUs (Intel Xeon 6975P-C).", "pydefect, finite-size charge corrections, 30 runs: 2 to 3 s each on 4 vCPUs, summing to 68 s.", "Its runs, timed or not, include those on the perfect crystal, and any on an element, but not those behind its hull of competing phases."]}}